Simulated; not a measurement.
{"material": "amorphous Si₂₂Se₇₈", "family": "infrared chalcogenide glasses", "design": {"base": "Se", "second": "Si", "second_percent": 22, "third": null, "third_percent": 0, "fourth": null, "fourth_percent": 0}, "nominal_atomic_percent": {"Se": 78.0, "Si": 22.0}, "method": "One cell of this glass, which learned potentials quenched from the melt and DFT then relaxed. One cell's values scatter about the glass's. The melts were cooled under a load, which was chosen to bring six trial glasses near their measured densities. So fast a quench leaves more disorder than a real glass has, and the composition may really crystallise or unmix. VASP then calculated the cells in r²SCAN+rVV10 at one k-point, without spin. A cell counts as relaxed if no force is over 0.15 eV/Å. A learned potential proposes how the ions follow a strain or a field, and directions in which it slides are pinned. That can leave one cell's modulus a fifth too high. The moduli are Voigt's averages, an upper bound. Neighbours are counted within 0.4 Å of the sum of their covalent radii but not across four-membered rings, and their means are over the atoms. The mean bond length averages each kind of bond's median. The formation energy is from the elements' crystals and molecules, whose runs had their own cutoff and k-meshes, with no correction. The electrons' responses are plain r²SCAN's. The spectrum is of independent electrons on a finer mesh, with the empty bands raised by HSE06's shift. Tauc's line is fitted where α is 100,000 to 400,000 per cm. The index is at 1550 nm, from that spectrum alone. The index leaves out the defects' absorption, below the Tauc gap or under 0.25 eV in r²SCAN. A nearly gapless cell's index can be a fifth from the others'.", "check_against_measurements": {"summary": "Against measurements on chalcogenide films and glasses, this method's mean error, and its root-mean-square error in a change, were: density 3% low and 4% (32 cases, and 1 with no value); Young's modulus 14% low and 20% (32 cases); index 7% high and 11% (18 cases); dielectric constant κ 4% high and 24% (8 cases, and 2 with no value); Tauc gap 22% low and 29% (27 cases). Over amorphous materials of all sorts, they were 1% high and 2% for 50 bond lengths, and 1% high and 13% for 53 coordination numbers. Between like materials the Tauc gap did no better than predicting no change. There were too few cases to judge dielectric constant κ. No formation energy or thermal conductivity was compared.", "properties": {"density": {"bar": "met", "least_change_taken_as_resolved": "10%"}, "Young's modulus": {"bar": "missed, with an error in a change of 20%, against a bar of 13% and 44% for predicting no change", "least_change_taken_as_resolved": "22%"}, "refractive index": {"bar": "missed, with an error in a change of 11%, against a bar of 3.5% and 22% for predicting no change", "least_change_taken_as_resolved": "13%"}, "mean bond length": {"bar": "missed, with an error in a change of 2.7% among films, against a bar of 2% and 22% for predicting no change", "least_change_taken_as_resolved": "4%"}, "mean coordination number": {"bar": "missed, with an error in a change of 13% (15% among films), against a bar of 10% and 69% for predicting no change", "least_change_taken_as_resolved": "17%"}}, "failed": {"Tauc gap, between like materials": "an error in a change of 29%, against a bar of 9% and 24% for predicting no change"}}, "atoms_in_the_cell": {"Se": 78, "Si": 22}, "density_g_per_cm3": 3.499, "youngs_modulus_gpa": 12.147, "mean_coordination": 2.44, "mean_bond_length_angstrom": 2.309, "formation_energy_ev_per_atom": -0.252, "static_dielectric_constant": 5.852, "refractive_index": 2.185, "bulk_modulus_gpa": 8.62, "shear_modulus_gpa": 4.801, "electronic_dielectric_constant": 4.831, "hse06_gap_between_levels_at_gamma_ev": 2.355, "failures": [], "structure_from_the_learned_potential": {"cubic_cell_side_angstrom": 14.7, "positions_angstrom": {"Se": [[13.819, 3.613, 7.36], [12.69, 10.146, 10.329], [13.595, 10.359, 3.246], [13.326, 13.909, 12.889], [4.35, 8.84, 12.284], [0.211, 10.038, 7.143], [13.111, 2.438, 2.822], [12.365, 14.555, 5.445], [7.275, 7.216, 6.574], [11.236, 9.778, 7.137], [12.366, 5.925, 1.839], [14.01, 7.291, 0.799], [3.357, 4.98, 10.556], [4.277, 11.144, 3.835], [9.069, 4.686, 3.575], [6.618, 12.967, 5.624], [1.977, 9.34, 12.476], [1.989, 9.832, 1.324], [4.089, 4.946, 6.033], [14.387, 13.232, 9.494], [1.538, 1.889, 9.515], [12.456, 1.244, 9.823], [1.489, 10.22, 10.437], [9.12, 5.412, 0.14], [4.134, 11.636, 8.202], [5.522, 9.707, 0.605], [13.295, 6.946, 8.356], [9.482, 10.142, 4.292], [4.5, 1.035, 6.448], [13.857, 2.163, 0.63], [2.568, 3.687, 2.572], [8.094, 0.595, 8.105], [4.188, 7.217, 3.18], [10.463, 11.125, 13.009], [6.805, 5.552, 3.323], [5.846, 1.917, 3.063], [0.91, 6.76, 5.195], [2.461, 2.797, 13.143], [7.389, 9.564, 3.465], [13.67, 10.529, 14.123], [4.53, 8.28, 10.053], [7.229, 3.665, 6.625], [5.929, 2.353, 11.652], [10.45, 5.649, 7.144], [8.066, 12.443, 0.985], [2.676, 5.894, 1.851], [7.91, 11.662, 7.177], [4.214, 12.944, 0.478], [2.104, 12.045, 4.349], [8.892, 9.601, 9.898], [7.756, 8.36, 13.124], [10.664, 2.441, 5.843], [10.783, 9.072, 1.206], [14.016, 12.918, 5.846], [4.682, 0.24, 4.242], [0.659, 13.95, 7.433], [13.599, 4.662, 3.392], [5.466, 5.209, 13.683], [10.638, 12.941, 9.361], [0.537, 13.333, 1.435], [3.455, 8.552, 6.722], [11.534, 13.404, 1.15], [4.213, 2.395, 1.489], [8.577, 3.19, 14.224], [1.47, 12.615, 10.819], [10.354, 13.34, 5.499], [6.198, 8.948, 5.4], [5.106, 13.517, 9.212], [9.469, 14.638, 12.868], [0.869, 6.954, 9.026], [14.256, 4.268, 11.168], [5.68, 10.062, 9.065], [11.036, 7.547, 12.212], [8.32, 5.18, 11.152], [10.945, 3.081, 9.665], [6.762, 12.053, 12.452], [11.765, 2.288, 14.231], [10.652, 8.294, 3.431]], "Si": [[3.179, 6.866, 5.206], [8.731, 12.548, 13.496], [7.113, 3.985, 12.677], [6.13, 14.373, 7.342], [1.696, 3.521, 11.112], [6.268, 5.422, 5.553], [13.042, 9.334, 1.255], [0.831, 11.356, 2.553], [9.324, 13.414, 7.565], [3.927, 10.96, 1.599], [9.259, 4.214, 5.771], [14.137, 2.74, 9.453], [13.473, 12.713, 0.125], [11.481, 0.033, 13.978], [9.53, 9.274, 12.055], [13.113, 9.22, 8.279], [9.097, 6.52, 12.816], [11.546, 3.677, 7.537], [4.298, 3.845, 12.297], [1.28, 8.04, 7.065], [6.134, 11.825, 14.639], [10.784, 10.659, 9.183]]}}, "structure_relaxed_by_dft": {"cubic_cell_side_angstrom": 14.761, "positions_angstrom": {"Se": [[13.766, 3.525, 7.496], [12.794, 10.128, 10.273], [13.741, 10.642, 3.17], [13.532, 14.355, 13.103], [4.34, 8.994, 12.307], [0.175, 9.9, 7.027], [13.54, 2.889, 2.897], [12.419, 14.6, 5.666], [7.105, 6.942, 6.85], [11.256, 9.751, 7.1], [12.537, 6.114, 1.127], [14.373, 7.64, 0.825], [3.273, 5.041, 10.722], [4.282, 11.075, 3.936], [9.023, 5.164, 3.741], [6.959, 12.639, 5.53], [1.947, 9.11, 12.371], [2.095, 10.194, 1.176], [3.951, 4.727, 5.963], [14.518, 13.321, 9.709], [1.432, 1.94, 9.77], [12.466, 1.224, 10.084], [1.484, 10.156, 10.394], [9.057, 5.741, 0.348], [4.084, 11.51, 8.044], [5.673, 9.789, 0.684], [13.263, 6.876, 8.317], [9.525, 10.085, 4.157], [4.657, 0.633, 5.988], [13.811, 2.719, 0.652], [2.684, 3.266, 2.547], [8.113, 0.422, 7.996], [3.831, 6.981, 3.015], [10.683, 11.234, 12.907], [6.658, 5.536, 3.42], [6.121, 1.786, 2.729], [0.749, 6.479, 5.22], [2.247, 3.053, 13.398], [7.386, 9.221, 3.656], [13.945, 10.914, 14.129], [4.64, 8.238, 10.114], [7.187, 3.43, 6.497], [5.777, 2.488, 12.17], [10.296, 5.51, 7.398], [8.387, 12.382, 0.984], [2.344, 5.474, 1.914], [8.078, 11.489, 7.301], [4.576, 13.108, 0.648], [2.201, 12.169, 4.403], [8.964, 9.707, 9.924], [7.848, 8.558, 13.171], [10.723, 2.534, 5.682], [11.013, 9.408, 0.992], [14.07, 12.919, 6.033], [5.208, 14.663, 3.806], [0.677, 13.962, 7.59], [12.551, 5.151, 3.188], [5.278, 5.532, 13.894], [10.867, 12.979, 9.229], [0.662, 13.659, 1.549], [3.37, 8.365, 6.602], [11.699, 13.564, 1.226], [4.369, 2.245, 1.26], [8.354, 3.504, 0.001], [1.542, 12.522, 10.917], [10.418, 13.432, 5.423], [6.371, 8.877, 5.712], [5.109, 13.426, 8.944], [9.629, 14.751, 12.984], [0.775, 6.86, 9.0], [14.169, 4.389, 11.277], [5.667, 9.992, 8.999], [11.059, 7.546, 12.201], [8.253, 5.16, 11.492], [10.826, 2.894, 9.665], [6.939, 12.152, 12.559], [11.59, 2.457, 14.565], [10.795, 8.425, 3.146]], "Si": [[3.018, 6.644, 5.138], [8.957, 12.619, 13.541], [6.952, 4.184, 13.106], [6.244, 14.162, 7.084], [1.558, 3.64, 11.293], [6.144, 5.259, 5.628], [13.264, 9.65, 1.145], [0.958, 11.615, 2.543], [9.407, 13.332, 7.52], [4.103, 11.1, 1.673], [9.202, 4.23, 5.805], [14.08, 2.767, 9.643], [13.687, 13.037, 0.201], [11.592, 0.2, 14.175], [9.655, 9.371, 12.061], [13.138, 9.156, 8.217], [9.103, 6.644, 12.976], [11.486, 3.56, 7.577], [4.138, 4.053, 12.593], [1.197, 7.867, 6.997], [6.389, 11.877, 0.01], [10.889, 10.686, 9.149]]}}, "run_times": ["melt and quench on a learned NEP in LAMMPS, and an anneal on PET-MAD-S 1.6, 6 runs (100 atoms): 1,118 to 1,559 s each on 4 vCPUs (AMD EPYC).", "r²SCAN+rVV10 relaxation in VASP, 6 runs (100 atoms): 556 to 1,895 s each on 16 vCPUs (AMD EPYC).", "r²SCAN response to a field in VASP, 4 runs (100 atoms): 991 to 2,544 s each on 16 vCPUs (AMD EPYC, Intel Xeon).", "r²SCAN+rVV10 force constants in VASP, 4 runs (100 atoms): 548 to 1,164 s each on 16 vCPUs (AMD EPYC, Intel Xeon).", "r²SCAN+rVV10 elastic constants in VASP, 6 runs (100 atoms): 873 to 1,424 s each on 16 vCPUs (AMD EPYC).", "HSE06 levels in VASP, 4 runs (100 atoms): 132 to 187 s each on 16 vCPUs (AMD EPYC, Intel Xeon).", "r²SCAN optical spectrum in VASP, 4 runs (100 atoms): 387 to 1,063 s each on 16 vCPUs (AMD EPYC, Intel Xeon)."]}